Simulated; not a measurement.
{"formula": "Ba4PuS6", "space_group": "R-3c", "property": "magnetic ground state among collinear orders", "method": {"name": "r²SCAN+rVV10", "program": "dft", "known_error": "On compounds of Ce, Yb and the actinides in our tests, it told rightly whether a magnet has a net moment or is an antiferromagnet in 29 of 41, and gave moments to 30 of 43 that have no magnetic order."}, "notes": ["The moments are spins alone, and a site's is that within a sphere whose radius is about 0.4 of its atom's shortest bond.", "The values with spin–orbit coupling rest on a further run, with no atom moved and the spins started along c. All the others leave it out. A small change in an actinide's spin doesn't show that the coupling matters little.", "A partly filled 5f shell has several states in r²SCAN, and a calculation can end in one that is up to 0.1 eV per atom above the lowest, with another gap and another ranking of the magnetic orders.", "The moments on plutonium are the spins alone, without the orbital moment, which opposes the spin and is usually as large or larger. The real moments on plutonium, and their order, may be quite different, or they may vanish.", "r²SCAN puts the filled 5f levels of plutonium too high and the empty ones too low, so the real gap may be much wider than r²SCAN's."], "caution": "Some of these results are doubtful; see the notes after them.", "values": {"magnetic_order": "antiferromagnetic", "kind_of_order_is_decided_in_this_method": true, "net_moment_μB_per_formula_unit": 0.0, "site_moments_μB": {"Pu": [3.98, -3.98], "S": [0.04, -0.04]}, "with_spin_orbit": {"sizes_of_spin_moments_μB": {"Pu": 3.77}}, "without_it_on_the_same_k_points": {"sizes_of_spin_moments_μB": {"Pu": 3.98}}, "list_of_orders": [{"order": "the ground state's order (spins opposed in all of the Pu–Pu pairs at 7.46 Å)", "energy_meV_per_magnetic_atom": -1.1}, {"order": "spins opposed in 2/3 of the Pu–Pu pairs at 7.46 Å", "energy_meV_per_magnetic_atom": -0.6}, {"order": "spins opposed in half of the Pu–Pu pairs at 7.46 Å", "energy_meV_per_magnetic_atom": -0.5}, {"order": "spins opposed in 1/3 of the Pu–Pu pairs at 7.46 Å", "energy_meV_per_magnetic_atom": -0.3}, {"order": "parallel spins", "energy_meV_per_magnetic_atom": 0}]}, "structure": {"cell": {"a": 12.158, "c": 15.184}, "sites": [["Ba", "6a", 0, 0, 0.25], ["Ba", "18e", 0.3716, 0, 0.25], ["Pu", "6b", 0, 0, 0], ["S", "36f", 0.0267, 0.1914, 0.396]], "relaxed_in": "r²SCAN+rVV10", "starting_structure": "a guess, made by putting other elements into another crystal's structure, and relaxing or resizing it with learned potentials"}, "ground_state": {"method": "r²SCAN+rVV10", "program": "dft", "energy_above_hull_meV_per_atom": 0}, "notes_on_the_results": {"notes": ["By their coarse meshes of k-points, the list's energies can be several meV off.", "Spins are opposed in all of the Pu–Pu pairs at 7.46 Å and in all at 7.59 Å. The spins form alternating (101) layers, 4.3 Å apart. With its spins parallel, the net moment is 4.00 μB per formula unit, which counts the spin outside the spheres too. The spins lie 7.5 Å or more apart and hardly couple, so they would be paramagnetic at all but the lowest temperatures.", "This is the lowest state found from five collinear starts. The list's distances and energies, per Pu, are from rougher runs with fewer k-points, on the structure relaxed from parallel spins. With the full k-points, and relaxed only where that promised a gain, this state lies 1.2 meV per Pu below parallel spins. Relaxing this order promised next to no gain, so its structure is the one to which the parallel start relaxed."]}}